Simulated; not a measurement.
{"formula": "CrRh5Zn2", "space_group": "I4/mmm", "property": "magnetic ground state among collinear orders", "method": {"name": "r²SCAN", "program": "dft", "known_error": "On metals of V to Ni other than oxides and halides in our tests, it told rightly whether a magnet has a net moment or is an antiferromagnet in 82 of 96, made strong magnets' net moments 14% too large on average, and gave moments to 13 of 22 that have no magnetic order. Its competing phases and elements may have used any of our builds. Put on one zero, their energies agreed within 0.13 meV per atom in nine of ten, but about one magnetic run in fifty ended in another state."}, "notes": ["The moments are spins alone, and a site's is that within a sphere whose radius is about 0.4 of its atom's shortest bond.", "A label such as Rh1 counts that element's sites, in the structure's order.", "The polarisation is averaged over about 0.1 eV.", "Moments that are too large can reverse the polarisation's sign, as they do in iron.", "r²SCAN puts the magnetic metals Cr, Fe and Co too low in energy beside many of their compounds, so one that has been made can seem unstable, most of all where that element is among its competing phases.", "In our tests r²SCAN made most magnetic metals' net moments too large, a few by over half. A weak moment can be several times too large, and even a large one may not be real."], "caution": "Some of these results are doubtful; see the notes after them.", "values": {"magnetic_order": "ferromagnetic", "kind_of_order_is_decided_in_this_method": true, "net_moment_μB_per_formula_unit": 1.8, "magnetisation_T": 0.19, "site_moments_μB": {"Cr": 2.57, "Rh1": -0.24, "Rh2": -0.17}, "spin_polarisation_at_fermi_level_percent": 26, "list_of_orders": [{"order": "parallel spins", "energy_meV_per_magnetic_atom": 0}, {"order": "spins opposed in all of the Cr–Cr pairs at 3.89 Å and half at 7.63 Å", "energy_meV_per_magnetic_atom": 12.2}, {"order": "spins opposed in none of the Cr–Cr pairs at 3.89 Å and half at 7.63 Å", "energy_meV_per_magnetic_atom": 13.0}, {"order": "spins opposed in none of the Cr–Cr pairs at 3.89 Å and all at 7.63 Å", "energy_meV_per_magnetic_atom": 38}]}, "structure": {"cell": {"a": 3.891, "c": 14.235}, "sites": [["Cr", "2a", 0, 0, 0], ["Rh", "2b", 0, 0, 0.5], ["Rh", "8g", 0, 0.5, 0.1257], ["Zn", "4e", 0, 0, 0.2495]], "relaxed_in": "r²SCAN", "starting_structure": "a calculated one from the Alexandria database"}, "ground_state": {"method": "r²SCAN", "program": "dft", "energy_above_hull_meV_per_atom": 46}, "notes_on_the_results": {"notes": ["By their coarse meshes of k-points, the list's energies can be several meV off.", "This is the lowest state found from six collinear starts. The list's distances and energies, per Cr, are from rougher runs with fewer k-points, on the structure relaxed from parallel spins. With the two compared states relaxed and with the full k-points, the best other state lies 6.9 meV per Cr higher. The list leaves out further states, from +78 up."]}}